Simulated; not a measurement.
{"material": "amorphous SiO₂/largely crystalline HfO₂ with an oxide layer of 50% Dy and 50% La, at 3.6×10¹⁴ cations/cm²", "family": "thinner and thicker dipole layers between amorphous silica and largely crystalline hafnia", "design": {"dopant": "La", "codopant": "Dy", "share": 50, "cations": 4}, "added_cations_1e14_per_cm2": {"Dy": 1.81, "La": 1.81}, "method": "Learned potentials made this structure. NEP89 quenched the two films, and PET-MAD relaxed them, and then, with every mass set to 25 u, melted the middle of the stack at 5000 K, held it at 3200 K for 4.5 ps, cooled it to 1400 K in 9 ps and then to 100 K, and relaxed it. r²SCAN in our DFT code at 500 eV (PAW, Γ point, dipole correction) then relaxed it for up to 12 steps, towards 0.12 eV/Å. Atoms tagged 0 stayed where the potentials put them, and those tagged 2 moved as one body. The undoped stacks' and crystalline oxides' values were calculated beforehand in our DFT code, with the same PAW files. A threshold shift is the vacuum step of a blank, which is the same stack with a layer of HfO₂, less this stack's. The learned potential is poor for open 4f shells, so it melted Y in place of Dy, and only the DFT relaxation tells the two apart. There Dy is trivalent, with its 4f electrons held in the core, so their levels are left out of the gap. The blank's layer has as many cations as this one. What HSE06 adds to the blank is taken from a blank with eight. No cell was tested for whether bonds still join the silica to the hafnia.", "check_against_measurements": "At this dose the method failed its check. With La, Al and Y, mean shifts from the blank were 0.165 V off, where predicting no shift gives 0.166, though the three came out in the measured order. From the stack with no layer, which wasn't the check's zero, they were 0.05 V off. The measured values were interpolated or scaled from other doses, and the other elements and quantities are unchecked at this one. Measured with Dy alone, in other stacks: about −0.25 V from a 1 nm cap, of which an unknown share reached the interface (Van Elshocht et al., Journal of Vacuum Science and Technology B 27, 209, 2009). Measured with La alone, in other stacks: −55 mV for each 10¹⁴/cm² (Suarez-Segovia et al., IEEE Electron Device Letters), and −0.35 V from a cap of unknown dose (Sato et al., VLSI Symposium 2008).", "limits": "There is no silicon channel, gate metal or fixed charge, and the layer was put at the interface by hand. The potentials have no explicit long-range electrostatics. PET-MAD's energies favour large dipoles more than r²SCAN's do, so it probably exaggerates differences between layers. The slab's free faces can set its gap. The melt's height is fixed by an assumed volume for each oxide, which the added thickness mostly repeats.", "note": "This is one small glass. Its step scatters from glass to glass by 0.6 to 1.2 V, depending on the layer, so only the mean of many is a prediction. A state's shares are as our DFT code divides it among the atoms, and another division would give other shares.", "caution": "Some of these results are doubtful; see the notes after them.", "zero_of_the_shifts": "The blank only adds HfO₂ to HfO₂, which should shift nothing, yet its vacuum step lies 0.21 ± 0.05 V from that of the stack with no layer, for an unknown cause. So the zero of these shifts is unsure by about that much, and those from the blank were mostly more negative than the measured ones.", "threshold_shift_of_all_cells_V": {"mean": -0.312, "standard_error": 0.072, "cells": 128, "mean_from_the_stack_with_no_layer": -0.099}, "r2SCAN": {"vacuum_step_hafnia_less_silica_eV": -1.783, "slab_gap_eV": 3.712, "highest_filled_state_shares": {"O": 0.96, "Si": 0.02, "Hf": 0.01, "La": 0.0, "Dy": 0.01}, "lowest_empty_state_shares": {"O": 0.41, "Si": 0.0, "Hf": 0.43, "La": 0.15, "Dy": 0.0}, "threshold_shift_V": 0.594, "largest_force_left_eV_per_angstrom": 0.07, "dopants": {"Dy": {"effective_coordination_number": 5.04, "oxygen_bond_angstrom": 2.268, "share_of_its_oxygens_on_Si": 0.4, "share_of_its_oxygens_on_Hf": 0.8}, "La": {"effective_coordination_number": 4.78, "oxygen_bond_angstrom": 2.418, "share_of_its_oxygens_on_Si": 0.3, "share_of_its_oxygens_on_Hf": 0.9}}, "Si_O_Si_bridges": 42, "oxygens_on_one_Si": 12, "O_O_bonds": 0}, "structure_from_the_learned_potentials": {"cell_angstrom": [10.5, 10.5, 28.0], "elements": "O O Si O O O O O O O Si O O O Si Si O O Si Si O O Si Si O O Si O Si Si O Si Si Si Si Si O Si Si O Si O Si O O O O O Si O O O O O O Si O O O O O O O Si O O Si O O O O O O Hf Hf Hf O O O Hf O O O O O Hf O O O Hf Hf Hf O O O Hf O O O O O Hf O O O O O O O Hf O O O O Hf O Hf O O Hf Hf O O O Hf O O O O O Hf O Hf Hf Hf Hf O Hf O O O Hf O Hf La La O Dy O O O O Dy O", "tags": "1010001011010010111101101000001110001111111110101111000010000010000101112211222121112211111212222121121221212212111112122111222222211112111222211111111111", "positions_angstrom": [[8.644, 8.832, 10.004], [10.096, 2.97, 6.06], [1.287, 10.064, 11.192], [10.276, 7.886, 8.184], [8.275, 9.634, 7.54], [0.673, 5.413, 7.302], [8.132, 4.773, 10.447], [6.567, 9.819, 5.395], [1.214, 6.257, 9.717], [1.117, 1.193, 11.727], [7.968, 6.648, 6.409], [6.165, 9.212, 10.766], [10.433, 0.871, 7.605], [6.603, 4.826, 8.401], [8.283, 10.14, 15.233], [10.237, 1.318, 6.05], [5.886, 4.449, 14.605], [9.529, 9.655, 14.333], [7.636, 1.719, 11.234], [1.037, 5.439, 11.131], [8.426, 7.992, 5.554], [6.209, 1.713, 10.42], [7.316, 7.292, 15.411], [3.906, 7.888, 7.959], [4.6, 7.675, 12.182], [9.047, 0.356, 5.426], [1.273, 0.52, 8.436], [5.052, 3.951, 6.58], [8.095, 9.594, 5.927], [8.754, 8.41, 8.492], [5.46, 4.18, 10.624], [5.211, 7.92, 10.71], [4.968, 2.695, 10.126], [2.573, 0.771, 5.896], [4.541, 2.48, 7.031], [5.128, 10.182, 6.061], [2.919, 10.404, 10.96], [2.452, 1.493, 10.796], [7.702, 9.232, 11.253], [8.054, 8.218, 12.411], [6.637, 5.16, 9.978], [8.002, 0.241, 11.72], [4.547, 7.864, 13.803], [3.675, 2.494, 11.143], [10.494, 6.289, 12.036], [2.347, 10.496, 7.332], [7.601, 2.721, 12.495], [4.578, 6.407, 7.811], [9.338, 3.721, 10.04], [0.201, 4.058, 10.801], [6.167, 6.635, 10.38], [8.834, 2.214, 10.303], [7.896, 7.128, 7.978], [5.435, 1.147, 6.742], [3.135, 2.264, 6.235], [9.962, 4.317, 7.023], [7.044, 0.553, 14.705], [4.354, 2.448, 8.637], [2.32, 7.533, 7.721], [6.473, 6.124, 6.052], [8.878, 5.3, 6.299], [1.109, 0.936, 5.215], [4.142, 8.216, 9.533], [0.96, 6.769, 8.196], [9.624, 3.639, 8.469], [4.681, 8.892, 6.946], [5.628, 5.337, 7.203], [1.908, 1.766, 9.277], [3.78, 10.468, 5.137], [0.754, 9.073, 12.305], [3.699, 6.55, 14.264], [0.805, 9.962, 9.621], [5.701, 5.629, 20.853], [6.956, 2.127, 22.434], [3.3, 5.495, 18.713], [8.487, 2.313, 17.667], [8.424, 5.632, 21.04], [5.702, 2.128, 20.852], [5.664, 0.379, 22.809], [5.187, 9.088, 18.613], [5.662, 7.384, 22.809], [2.052, 8.207, 16.667], [0.694, 4.996, 16.308], [4.385, 3.871, 19.276], [0.409, 3.88, 22.801], [9.54, 7.38, 21.327], [7.775, 8.779, 16.083], [9.986, 8.207, 18.359], [6.936, 3.599, 18.272], [6.788, 2.618, 14.233], [8.482, 9.638, 18.15], [6.958, 9.126, 22.434], [1.682, 0.003, 18.49], [3.176, 2.13, 21.048], [5.704, 9.125, 20.851], [9.538, 3.88, 21.326], [0.41, 0.379, 22.802], [4.954, 9.641, 16.83], [8.426, 9.129, 21.04], [7.112, 0.915, 18.352], [2.419, 5.058, 11.839], [4.288, 7.382, 21.339], [7.069, 6.222, 16.629], [8.105, 7.378, 22.857], [2.85, 3.88, 22.861], [4.932, 2.191, 13.766], [5.662, 3.882, 22.809], [0.055, 2.216, 16.984], [8.103, 3.88, 22.853], [1.701, 9.129, 22.434], [9.642, 3.564, 19.0], [0.408, 7.38, 22.802], [4.5, 0.412, 19.249], [2.173, 3.238, 18.109], [5.956, 4.496, 16.584], [7.037, 8.474, 18.653], [0.872, 1.786, 18.812], [0.452, 5.624, 20.845], [2.567, 4.288, 14.819], [1.702, 5.628, 22.433], [6.957, 5.63, 22.434], [1.517, 6.35, 18.498], [3.798, 9.259, 14.191], [7.832, 3.173, 15.963], [9.539, 0.381, 21.328], [3.174, 9.132, 21.048], [2.85, 0.38, 22.863], [3.174, 5.631, 21.047], [0.449, 2.128, 20.846], [8.105, 0.378, 22.856], [4.29, 0.381, 21.34], [9.592, 0.6, 19.154], [9.784, 7.634, 13.212], [1.482, 8.522, 18.509], [5.478, 2.146, 18.681], [4.29, 3.882, 21.337], [8.626, 6.778, 14.637], [1.739, 3.07, 16.178], [3.95, 7.465, 19.13], [0.451, 9.125, 20.846], [8.422, 2.129, 21.04], [1.703, 2.129, 22.433], [2.848, 7.38, 22.862], [2.145, 6.301, 15.549], [9.794, 5.626, 17.88], [1.432, 9.734, 14.732], [6.019, 7.682, 14.505], [3.933, 4.336, 13.173], [0.934, 7.381, 14.49], [2.402, 1.292, 15.471], [8.884, 0.393, 16.559], [4.083, 5.459, 16.934], [4.564, 0.616, 15.327], [5.046, 2.503, 16.731]]}, "structure_after_r2SCAN": {"cell_angstrom": [10.5, 10.5, 28.0], "elements": "O O Si O O O O O O O Si O O O Si Si O O Si Si O O Si Si O O Si O Si Si O Si Si Si Si Si O Si Si O Si O Si O O O O O Si O O O O O O Si O O O O O O O Si O O Si O O O O O O Hf Hf Hf O O O Hf O O O O O Hf O O O Hf Hf Hf O O O Hf O O O O O Hf O O O O O O O Hf O O O O Hf O Hf O O Hf Hf O O O Hf O O O O O Hf O Hf Hf Hf Hf O Hf O O O Hf O Hf La La O Dy O O O O Dy O", "tags": "1010001011010010111101101000001110001111111110101111000010000010000101112211222121112211111212222121121221212212111112122111222222211112111222211111111111", "positions_angstrom": [[8.613, 8.841, 10.003], [10.096, 2.97, 6.06], [1.199, 10.104, 11.212], [10.276, 7.886, 8.184], [8.275, 9.634, 7.54], [0.673, 5.413, 7.302], [8.097, 4.799, 10.444], [6.567, 9.819, 5.395], [1.178, 6.258, 9.721], [1.036, 1.244, 11.703], [7.968, 6.648, 6.409], [6.117, 9.238, 10.74], [10.433, 0.871, 7.605], [6.603, 4.826, 8.401], [8.084, 10.141, 15.239], [10.237, 1.318, 6.05], [5.722, 4.46, 14.593], [9.354, 9.665, 14.372], [7.58, 1.737, 11.257], [0.944, 5.458, 11.128], [8.426, 7.992, 5.554], [6.14, 1.724, 10.478], [7.158, 7.28, 15.391], [3.906, 7.888, 7.959], [4.522, 7.702, 12.158], [9.047, 0.356, 5.426], [1.273, 0.52, 8.436], [5.052, 3.951, 6.58], [8.095, 9.594, 5.927], [8.754, 8.41, 8.492], [5.415, 4.202, 10.609], [5.171, 7.94, 10.703], [4.918, 2.712, 10.137], [2.573, 0.771, 5.896], [4.541, 2.48, 7.031], [5.128, 10.182, 6.061], [2.846, 10.42, 11.037], [2.4, 1.508, 10.807], [7.65, 9.256, 11.232], [7.944, 8.228, 12.396], [6.6, 5.179, 9.976], [7.96, 0.255, 11.724], [4.404, 7.864, 13.774], [3.611, 2.53, 11.143], [10.369, 6.308, 12.0], [2.347, 10.496, 7.332], [7.552, 2.73, 12.531], [4.578, 6.407, 7.811], [9.286, 3.732, 10.031], [0.139, 4.059, 10.817], [6.127, 6.654, 10.377], [8.754, 2.238, 10.299], [7.896, 7.128, 7.978], [5.435, 1.147, 6.742], [3.135, 2.264, 6.235], [9.962, 4.317, 7.023], [6.857, 0.556, 14.683], [4.354, 2.448, 8.637], [2.32, 7.533, 7.721], [6.473, 6.124, 6.052], [8.878, 5.3, 6.299], [1.109, 0.936, 5.215], [4.106, 8.233, 9.527], [0.96, 6.769, 8.196], [9.624, 3.639, 8.469], [4.681, 8.892, 6.946], [5.628, 5.337, 7.203], [1.91, 1.766, 9.27], [3.78, 10.468, 5.137], [0.607, 9.131, 12.316], [3.556, 6.547, 14.227], [0.786, 9.972, 9.624], [5.377, 5.667, 20.825], [6.631, 2.165, 22.407], [3.049, 5.542, 18.695], [8.205, 2.301, 17.712], [8.1, 5.669, 21.012], [5.377, 2.165, 20.824], [5.339, 0.416, 22.781], [4.9, 9.14, 18.58], [5.338, 7.422, 22.781], [1.806, 8.186, 16.676], [0.519, 5.007, 16.243], [4.079, 3.899, 19.25], [0.085, 3.917, 22.773], [9.216, 7.417, 21.3], [7.574, 8.772, 16.082], [9.708, 8.194, 18.365], [6.644, 3.6, 18.269], [6.645, 2.63, 14.221], [8.203, 9.622, 18.144], [6.634, 9.164, 22.407], [1.348, -0.016, 18.46], [2.852, 2.168, 21.021], [5.38, 9.162, 20.823], [9.214, 3.917, 21.299], [0.085, 0.416, 22.774], [4.713, 9.7, 16.802], [8.101, 9.166, 21.013], [6.797, 0.913, 18.354], [2.306, 5.096, 11.873], [3.964, 7.42, 21.311], [6.901, 6.204, 16.603], [7.781, 7.415, 22.83], [2.526, 3.917, 22.833], [4.799, 2.216, 13.723], [5.338, 3.919, 22.782], [-0.212, 2.239, 16.966], [7.779, 3.917, 22.825], [1.376, 9.166, 22.406], [9.351, 3.601, 18.983], [0.084, 7.417, 22.774], [4.169, 0.452, 19.226], [1.932, 3.187, 18.054], [5.723, 4.502, 16.563], [6.732, 8.485, 18.627], [0.598, 1.792, 18.783], [0.128, 5.661, 20.817], [2.436, 4.276, 14.824], [1.378, 5.665, 22.405], [6.633, 5.667, 22.406], [1.242, 6.328, 18.486], [3.639, 9.248, 14.176], [7.592, 3.163, 15.988], [9.215, 0.418, 21.301], [2.849, 9.17, 21.021], [2.525, 0.418, 22.836], [2.85, 5.669, 21.019], [0.124, 2.165, 20.819], [7.781, 0.416, 22.828], [3.966, 0.418, 21.312], [9.28, 0.649, 19.129], [9.662, 7.635, 13.19], [1.228, 8.488, 18.512], [5.168, 2.164, 18.646], [3.966, 3.92, 21.31], [8.494, 6.792, 14.643], [1.484, 3.067, 16.132], [3.618, 7.537, 19.099], [0.126, 9.162, 20.819], [8.098, 2.166, 21.012], [1.378, 2.167, 22.405], [2.524, 7.417, 22.834], [2.0, 6.284, 15.51], [9.521, 5.635, 17.766], [1.247, 9.733, 14.761], [5.87, 7.675, 14.486], [3.808, 4.333, 13.182], [0.806, 7.384, 14.452], [2.2, 1.3, 15.417], [8.627, 0.4, 16.582], [3.86, 5.532, 16.925], [4.36, 0.651, 15.255], [4.776, 2.537, 16.691]]}, "notes_on_the_results": {"known_limit": "Where our DFT code holds a lanthanide's 4f shell in the core, it uses pslibrary's PAW files with an added f projector. That projector was set by agreement with VASP, so a repeat in VASP isn't wholly independent. "}, "run_times": ["melt and quench of 2 cells with the learned potential PET-MAD, 64 runs (154 atoms): 1,974 to 5,751 s each on 4 vCPUs (AMD EPYC, Intel Xeon).", "r²SCAN relaxation in our DFT code, 128 runs (154 atoms): 101 to 719 s each on 16 vCPUs (AMD EPYC, Intel Xeon).", "HSE06 single point in our DFT code, 4 runs (154 atoms): 476 to 935 s each on 16 vCPUs (AMD EPYC, Intel Xeon)."]}